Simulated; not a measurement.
{"formula": "Ag3AsO4", "space_group": "P-43n", "property": "phonon-limited carrier mobility", "of": {"carriers": "holes"}, "method": {"name": "An attempt at the Boltzmann equation with all phonons and electron–phonon matrix elements in PBEsol at the structure given", "program": "ABINIT 10.8.3"}, "notes": ["The remaining notes are on the crystal's structure and ground state.", "A real form can lie above another if it is made at high pressure or temperature. DFT can also misrank two forms, as r²SCAN puts rutile above anatase, and hcp Co above bcc.", "r²SCAN puts Cu's and Ag's filled d levels too high, so such a compound's gap is typically 0.8 to 1.5 eV too narrow, and can close."], "caution": "Some of these results are doubtful; see the notes after them.", "values": {"drift_mobility_300K_cm2_per_V_s": null}, "structure": {"cell": {"a": 6.139}, "sites": [["Ag", "6c", 0.25, 0.5, 0], ["As", "2a", 0, 0, 0], ["O", "8e", 0.1601, 0.1601, 0.1601]], "relaxed_in": "r²SCAN", "starting_structure": "a calculated one from the Materials Project"}, "ground_state": {"method": "r²SCAN", "program": "our DFT code", "energy_above_hull_meV_per_atom": 9, "magnetic_order": "none"}, "notes_on_the_results": {"notes": ["No value is given, since we calculate the scattering in PBEsol, in which this crystal's valence and conduction bands overlap or lie under 0.1 eV apart, or else meet once spin–orbit coupling is added.", "The remaining notes are on the crystal's structure and ground state.", "The crystal lies 9 meV per atom above another structure of this formula, one built by analogy with a form of Ag₃VO₄, in space group C2/c."], "on_the_method": {"known_error": "It leaves out defects, dopants, polarons and two-phonon scattering, and our tests, in which ten mobilities came out 0.7 to 3.2 times those measured, had no run that failed a check, as this one did."}}, "run_times": {"this_property": ["ABINIT, PBEsol search for band valleys with its ground state (16 atoms): 14 min on 32 vCPUs (Intel Xeon)."]}}